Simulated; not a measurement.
{"material": "amorphous Si₂₃As₁₁Se₅₈Te₈", "family": "selector and phase-change alloys", "design": {"base": "Se", "second": "Te", "second_percent": 8, "third": "As", "third_percent": 11, "fourth": "Si", "fourth_percent": 23}, "nominal_atomic_percent": {"As": 11.0, "Se": 58.0, "Si": 23.0, "Te": 8.0}, "method": "One cell of this glass, which learned potentials quenched from the melt and DFT then relaxed. One cell's values scatter about the glass's. The melts were cooled under a load, which was chosen to bring six trial glasses near their measured densities. So fast a quench leaves more disorder than a real glass has, and the composition may really crystallise or unmix. VASP then calculated the cells in r²SCAN+rVV10 at one k-point, without spin. A learned potential proposes how the ions follow a strain or a field, and directions in which it slides are pinned. That can leave one cell's modulus a fifth too high. The moduli are Voigt's averages, an upper bound. Neighbours are counted within 0.4 Å of the sum of their covalent radii but not across four-membered rings, and their means are over the atoms. The mean bond length averages each kind of bond's median. The formation energy is from the elements' crystals and molecules, with no correction. The electrons' responses are plain r²SCAN's. The spectrum is of independent electrons on a finer mesh, with the empty bands raised by HSE06's shift. Tauc's line is fitted where α is 100,000 to 400,000 per cm. The index is at 1550 nm, from that spectrum alone. The index leaves out the defects' absorption, below the Tauc gap or under 0.25 eV in r²SCAN. A nearly gapless cell's index can be a fifth from the others'.", "check_against_measurements": {"summary": "Against measurements on chalcogenide films and glasses, this method's mean error, and its root-mean-square error in a change, were: density 3% low and 4% (32 cases, and 1 with no value); Young's modulus 14% low and 20% (32 cases); index 7% high and 11% (18 cases); dielectric constant κ 4% high and 24% (8 cases, and 2 with no value); Tauc gap 22% low and 29% (27 cases). Over amorphous materials of all sorts, they were 1% high and 2% for 50 bond lengths, and 1% high and 13% for 53 coordination numbers. Between like materials the Tauc gap did no better than predicting no change. There were too few cases to judge dielectric constant κ. No formation energy or thermal conductivity was compared.", "properties": {"density": {"bar": "met", "least_change_taken_as_resolved": "10%"}, "Young's modulus": {"bar": "missed, with an error in a change of 20%, against a bar of 13% and 44% for predicting no change", "least_change_taken_as_resolved": "22%"}, "refractive index": {"bar": "missed, with an error in a change of 11%, against a bar of 3.5% and 22% for predicting no change", "least_change_taken_as_resolved": "13%"}, "mean bond length": {"bar": "missed, with an error in a change of 2.7% among films, against a bar of 2% and 22% for predicting no change", "least_change_taken_as_resolved": "4%"}, "mean coordination number": {"bar": "missed, with an error in a change of 13% (15% among films), against a bar of 10% and 69% for predicting no change", "least_change_taken_as_resolved": "17%"}}, "failed": {"Tauc gap, between like materials": "an error in a change of 29%, against a bar of 9% and 24% for predicting no change"}}, "atoms_in_the_cell": {"As": 10, "Se": 57, "Si": 23, "Te": 8}, "density_g_per_cm3": 3.662, "youngs_modulus_gpa": 11.104, "mean_coordination": 2.571, "mean_bond_length_angstrom": 2.35, "formation_energy_ev_per_atom": -0.286, "static_dielectric_constant": 6.304, "refractive_index": 2.268, "tauc_gap_ev": 2.095, "bulk_modulus_gpa": 7.915, "shear_modulus_gpa": 4.385, "electronic_dielectric_constant": 5.041, "hse06_gap_between_levels_at_gamma_ev": 2.286, "failures": [], "structure_from_the_learned_potential": {"cubic_cell_side_angstrom": 14.748, "positions_angstrom": {"As": [[5.711, 2.927, 4.723], [1.628, 9.249, 13.931], [12.914, 4.252, 3.542], [9.374, 7.773, 0.239], [2.892, 13.55, 7.508], [8.308, 0.438, 3.151], [8.034, 8.436, 5.522], [14.578, 13.002, 6.24], [12.174, 0.816, 7.585], [12.054, 5.733, 11.88]], "Se": [[9.927, 2.232, 2.854], [10.607, 8.908, 10.632], [14.156, 10.591, 10.401], [4.199, 8.869, 3.256], [9.865, 5.78, 1.551], [12.472, 6.932, 13.943], [4.26, 7.12, 14.339], [5.091, 11.124, 0.418], [3.569, 5.534, 2.604], [3.798, 0.731, 8.686], [6.969, 0.857, 1.17], [6.592, 9.812, 10.971], [2.138, 12.106, 2.27], [4.361, 7.01, 10.097], [11.631, 11.25, 1.201], [7.378, 8.225, 1.602], [2.511, 0.815, 14.732], [9.203, 13.134, 7.003], [8.965, 12.533, 10.701], [14.486, 1.722, 12.769], [10.172, 14.227, 0.134], [7.033, 0.966, 5.112], [1.376, 13.009, 12.586], [9.893, 9.689, 4.608], [13.981, 14.103, 0.977], [4.045, 2.155, 3.123], [12.682, 11.728, 7.058], [11.994, 8.057, 7.419], [0.481, 4.884, 3.532], [14.208, 10.255, 14.207], [3.397, 6.195, 6.322], [10.505, 2.089, 6.42], [1.397, 11.162, 5.812], [5.428, 13.51, 11.473], [4.951, 12.024, 4.358], [11.078, 0.389, 9.661], [1.098, 8.019, 1.19], [8.106, 11.89, 2.479], [8.483, 10.905, 13.887], [12.814, 3.572, 1.211], [1.419, 4.496, 14.62], [11.04, 3.863, 13.009], [7.484, 1.015, 9.16], [5.159, 3.508, 14.449], [4.454, 9.439, 7.591], [3.016, 10.561, 10.794], [9.464, 5.818, 9.321], [1.055, 7.638, 12.185], [0.682, 13.715, 8.383], [12.369, 12.876, 12.471], [8.237, 9.044, 7.853], [13.482, 2.001, 4.198], [1.052, 8.027, 8.525], [11.466, 13.821, 4.258], [6.963, 4.133, 3.039], [6.091, 12.42, 8.233], [2.542, 14.621, 5.322]], "Si": [[3.287, 7.567, 1.629], [5.775, 2.691, 1.756], [3.281, 7.554, 8.154], [1.759, 2.555, 13.448], [12.181, 13.117, 14.731], [11.092, 7.892, 5.323], [5.677, 14.382, 9.358], [0.555, 14.674, 13.929], [11.31, 1.357, 4.42], [11.51, 5.082, 0.143], [6.768, 12.01, 10.387], [3.597, 5.05, 0.37], [10.055, 7.931, 8.64], [14.291, 11.644, 12.423], [11.392, 13.525, 6.53], [9.574, 12.119, 0.758], [10.003, 6.809, 11.328], [2.697, 12.514, 4.462], [7.205, 10.403, 0.965], [9.121, 14.129, 9.06], [4.129, 11.01, 2.475], [4.664, 9.266, 9.875], [1.207, 9.171, 10.515]], "Te": [[0.845, 3.286, 8.014], [9.309, 6.116, 5.378], [3.228, 3.166, 11.486], [8.095, 6.687, 12.93], [1.125, 4.556, 10.429], [12.894, 8.082, 3.587], [3.409, 3.787, 7.236], [0.246, 6.985, 4.952]]}}, "structure_relaxed_by_dft": {"cubic_cell_side_angstrom": 14.638, "positions_angstrom": {"As": [[5.623, 2.898, 4.736], [1.602, 9.189, 13.791], [12.847, 4.196, 3.54], [9.323, 7.659, 0.27], [2.801, 13.454, 7.574], [8.238, 0.381, 3.17], [7.971, 8.664, 5.467], [14.431, 12.902, 6.283], [12.067, 0.829, 7.563], [11.975, 5.556, 11.739]], "Se": [[9.851, 2.185, 2.81], [10.631, 8.794, 10.573], [14.072, 10.478, 10.238], [4.194, 8.843, 3.244], [9.764, 5.626, 1.554], [12.357, 6.778, 13.807], [4.25, 7.09, 14.212], [5.008, 11.048, 0.385], [3.568, 5.506, 2.589], [3.631, 0.695, 8.886], [6.911, 0.779, 1.182], [6.578, 9.664, 10.925], [2.059, 12.06, 2.28], [4.35, 6.879, 9.963], [11.559, 11.223, 1.203], [7.307, 8.13, 1.617], [2.588, 0.777, 14.525], [9.054, 13.094, 6.993], [8.936, 12.404, 10.65], [14.506, 1.697, 12.474], [10.064, 14.141, 0.055], [6.939, 0.922, 5.115], [1.405, 12.837, 12.431], [9.928, 9.787, 4.569], [13.9, 14.071, 0.869], [3.977, 2.121, 3.101], [12.524, 11.64, 7.112], [11.968, 7.888, 7.317], [0.506, 4.872, 3.44], [14.044, 10.145, 14.054], [3.381, 6.079, 6.189], [10.426, 2.14, 6.366], [1.406, 11.101, 5.837], [5.432, 13.364, 11.575], [4.91, 12.022, 4.311], [10.949, 0.49, 9.641], [1.106, 8.005, 1.181], [7.992, 11.82, 2.429], [8.432, 10.75, 13.763], [12.727, 3.463, 1.221], [1.422, 4.391, 14.551], [10.937, 3.693, 12.906], [7.357, 1.033, 9.207], [5.189, 3.483, 14.335], [4.491, 9.344, 7.498], [3.03, 10.438, 10.701], [9.296, 5.822, 9.19], [1.035, 7.535, 12.063], [0.595, 13.633, 8.44], [12.261, 12.764, 12.299], [8.308, 9.199, 7.804], [13.423, 1.939, 4.196], [1.067, 7.959, 8.373], [11.366, 13.686, 4.264], [6.894, 4.079, 3.054], [5.972, 12.345, 8.278], [2.467, 14.572, 5.374]], "Si": [[3.295, 7.532, 1.618], [5.733, 2.635, 1.751], [3.293, 7.452, 8.014], [1.839, 2.549, 13.261], [12.094, 13.053, 14.56], [11.047, 7.922, 5.221], [5.566, 14.27, 9.463], [0.626, 14.559, 13.714], [11.237, 1.344, 4.392], [11.396, 4.933, 0.135], [6.726, 11.881, 10.404], [3.59, 5.005, 0.355], [10.027, 7.911, 8.55], [14.176, 11.522, 12.265], [11.251, 13.437, 6.536], [9.486, 12.035, 0.725], [9.95, 6.696, 11.212], [2.659, 12.486, 4.464], [7.116, 10.293, 0.935], [9.006, 14.058, 9.066], [4.064, 10.975, 2.456], [4.673, 9.14, 9.78], [1.225, 9.06, 10.382]], "Te": [[0.748, 3.244, 7.972], [9.102, 6.296, 5.234], [3.323, 3.381, 11.392], [8.049, 6.601, 12.842], [1.099, 4.593, 10.36], [12.846, 8.082, 3.493], [3.292, 3.679, 7.151], [0.296, 6.967, 4.875]]}}, "run_times": ["melt and quench on a learned NEP in LAMMPS, and an anneal on PET-MAD-S 1.6, 6 runs (98 to 102 atoms): 612 to 1,436 s each on 4 vCPUs (AMD EPYC, Intel Xeon).", "r²SCAN+rVV10 relaxation in VASP, 6 runs (98 to 102 atoms): 363 to 2,121 s each on 16 vCPUs (AMD EPYC, Intel Xeon).", "r²SCAN response to a field in VASP, 4 runs (98 to 102 atoms): 873 to 1,876 s each on 16 vCPUs (AMD EPYC, Intel Xeon).", "r²SCAN+rVV10 force constants in VASP, 3 runs (98 to 102 atoms): 683 to 791 s each on 16 vCPUs (AMD EPYC).", "r²SCAN+rVV10 elastic constants in VASP, 5 runs (98 to 102 atoms): 705 to 1,114 s each on 16 vCPUs (AMD EPYC, Intel Xeon).", "HSE06 levels in VASP, 4 runs (98 to 102 atoms): 142 to 298 s each on 16 vCPUs (AMD EPYC, Intel Xeon).", "r²SCAN optical spectrum in VASP, 4 runs (98 to 102 atoms): 420 to 850 s each on 16 vCPUs (AMD EPYC, Intel Xeon).", "r²SCAN+rVV10 elastic constants in VASP, with no result: 761 s on 16 vCPUs (Intel Xeon)."]}